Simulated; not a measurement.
{"formula": "Ba2SrOs3O12", "space_group": "R-3m", "property": "Bader charges", "method": {"name": "r²SCAN, with Bader's analysis of the density", "program": "our DFT code", "known_error": "In our tests on over 100 crystals, our DFT code's and VASP's mean charges of an element differed by 0.01 e in the median, and by about 0.3 e at most, in perchlorates, where our DFT code's match a calculation with all the electrons."}, "notes": ["Sites are numbered by element in the order of the structure's list, and are given only where an element's atoms differ by 0.05 e or more.", "A Bader charge is not an oxidation state: in a salt it's usually smaller, and in an alloy it also counts how the atoms share the space.", "Our own script averages the atoms' charges, and gives any maximum of the density on a bond between two like atoms of a non-metal or metalloid to those atoms.", "The values leave out spin–orbit coupling."], "caution": "The crystal's structure or ground state is in some doubt; see the notes after the results.", "structure": {"cell": {"a": 7.297, "c": 16.362}, "sites": [["Ba", "6c", 0, 0, 0.3959], ["Sr", "3a", 0, 0, 0], ["Os", "9d", 0.5, 0, 0.5], ["O", "18h", 0.1373, 0.8627, 0.1436], ["O", "18h", 0.1358, 0.8642, 0.7267]], "relaxed_in": "r²SCAN", "starting_structure": "a calculated one from the Alexandria database"}, "values": {"mean_charges_e": {"Ba": 1.66, "Sr": 1.68, "Os": 2.54, "O": -1.05}, "charges_of_unlike_sites_e": {"O1": -1.11, "O2": -1.0}, "mean_basin_volumes_Å3": {"Ba": 24.0, "Sr": 16.2, "Os": 10.2, "O": 13.1}}, "ground_state": {"method": "r²SCAN", "program": "our DFT code", "energy_above_hull_meV_per_atom": 31, "magnetic_order": "none"}, "notes_on_the_results": {"notes": ["The remaining notes are on the crystal's structure and ground state.", "In r²SCAN, a gap as narrow as this crystal's is often half the real one, or less."]}, "run_times": {"this_property": ["Our DFT code, r²SCAN single point with Bader charges (18 atoms, 175 k-points): 20 s on 4 vCPUs (AMD EPYC)."]}}